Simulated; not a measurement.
{"formula": "Lu2MnSe4", "space_group": "Fd-3m", "property": "relaxed structure and formation energy", "method": {"name": "r²SCAN+rVV10", "program": "dft", "known_error": "On compounds with a large volume per atom in our tests, it missed measured formation enthalpies by 0.06 eV per atom and volumes by 1.7% on average. Its competing phases and elements may have used one too. Put on one zero, their energies agreed within 0.13 meV per atom in nine of ten, but about one magnetic run in fifty ended in another state."}, "notes": ["A learned potential took the relaxation's first steps, and DFT finished it. No distortion of lower symmetry was looked for, except any that an order of spins or orbitals brings, so the crystal may be unstable against one.", "The hull is built from a list of measured and predicted phases of these elements, in the same method. Most of those were relaxed by a learned potential and then loosely by DFT, which in a few left the potential's cell as it was.", "In our tests the cohesive energies of 22 transition metals missed by 0.4 eV per atom on average, and a compound carries its elements' errors in proportion.", "Our list of phases has no other structure of this formula, so none was compared.", "Its gap is called direct or indirect in the zone of the magnetic cell, which is twice as large as the crystal's primitive cell and folds its bands.", "Without a U, the gap in r²SCAN+rVV10 of a compound with moments on an open d shell can be several times too narrow.", "r²SCAN+rVV10 can choose the wrong magnetic order, or give one to a crystal that really has none."], "structure": {"origin_choice": 2, "cell": {"a": 11.35}, "sites": [["Lu", "16c", 0, 0, 0], ["Mn", "8b", 0.375, 0.375, 0.375], ["Se", "32e", 0.2457, 0.2457, 0.2457]], "relaxed_in": "r²SCAN+rVV10", "before_relaxation": {"source": "a calculated one from the Materials Project", "space_group": "Fd-3m", "origin_choice": 2, "cell": {"a": 11.384}, "sites": [["Lu", "16c", 0, 0, 0], ["Mn", "8b", 0.375, 0.375, 0.375], ["Se", "32e", 0.2451, 0.2451, 0.2451]]}}, "values": {"formation_energy_eV_per_atom": -1.754, "energy_above_hull_meV_per_atom": 9, "cohesive_energy_eV_per_atom": 5.1, "band_gap_eV": 1.6, "gap_is_direct": true, "least_direct_gap_eV": 1.6, "density_g_per_cm3": 6.55, "volume_Å3_per_atom": 26.11, "magnetic_order": "antiferromagnetic", "kind_of_order_is_decided_in_this_method": true, "net_moment_μB_per_formula_unit": 0.0, "dimensions_of_bonding": 3, "is_polar": false, "nearest_neighbours_Å": {"Mn–Se": 2.54, "Lu–Se": 2.79}, "neighbours": {"Lu": "6 Se at 2.79 Å [LuSe₆ octahedron]", "Mn": "4 Se at 2.54 Å [MnSe₄ tetrahedron]", "Se": "1 Mn at 2.54 Å and 3 Lu at 2.79 Å"}, "lowest_mixture_of_other_formulas": [{"formula": "Lu2Se3", "space_group": "Fddd", "share_of_atoms": 0.714, "formation_energy_eV_per_atom": -2.095, "structure_is_from": "the Materials Project"}, {"formula": "MnSe", "space_group": "P6_3/mmc", "share_of_atoms": 0.286, "formation_energy_eV_per_atom": -0.93, "structure_is_from": "the Materials Project"}], "energy_above_that_mixture_meV_per_atom": 9}, "notes_on_the_results": {"notes": ["Through its 6 Se, Lu shares edges with 6 Lu, and corners with 6 Mn. Through its 4 Se, Mn shares corners with 12 Lu.", "The formation energy is relative to hcp Lu (ferromagnetic in r²SCAN+rVV10, unlike the real metal; the moments lower that metal by about 25 meV per Lu atom), antiferromagnetic δ-Mn (lower in r²SCAN+rVV10 than its usual form) and trigonal Se.", "The relaxed crystal is itself among the listed phases, one from the Materials Project, and the Materials Project or the COD lists a sample in its space group."]}, "run_times": {"relaxation_and_ground_state": ["r²SCAN+rVV10 single point, 6 runs (14 atoms, spin-polarised): from 8 s (3×3×3 k-mesh, light settings) to 25 s (128 k-points) on 4 vCPUs (AMD EPYC), summing to 87 s.", "r²SCAN+rVV10 single point, 5 runs (28 atoms, spin-polarised): from 11 s (16 k-points, light settings) to 33 s (64 k-points) on 16 vCPUs (AMD EPYC), summing to 1.7 min.", "r²SCAN+rVV10 relaxation (14 atoms, 3×3×3 k-mesh, spin-polarised, 4 steps): 9 s on 16 vCPUs (AMD EPYC).", "r²SCAN+rVV10 single point with band energies, 2 runs (28 atoms, 64 k-points, spin-polarised): 50 s (bands at 5 k-points) and 80 s (bands at 44 k-points) on 16 vCPUs (AMD EPYC).", "Together these used 70 vCPU-minutes."]}}